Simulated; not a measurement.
{"formula": "CrSi2", "space_group": "P6_222", "property": "relaxed structure and ground state", "method": {"name": "RPBE", "program": "dft", "in_general": "The crystal is relaxed with density functional theory in a plane-wave PAW code, using RPBE, a GGA functional, with spin. DFT starts from a learned potential's guess (PET-MAD or PET-OMat) where that lies near the starting structure, and from the starting structure too where the guess goes far. A few collinear magnetic orders are tried wherever a moment survives, and the relaxation keeps the starting symmetry unless such an order lowers it. All this is at 0 K, for perfectly ordered crystals, without zero-point energy, spin–orbit coupling, a Hubbard U or long-range dispersion forces."}, "structure": {"cell": {"a": 4.431, "c": 6.397}, "sites": [["Cr", "3c", 0.5, 0, 0], ["Si", "6i", 0.1661, 0.3322, 0]], "relaxed_in": "RPBE", "starting_structure": "a measured one from the Crystallography Open Database", "before_relaxation": {"space_group": "P6_222", "cell": {"a": 4.422, "c": 6.351}, "sites": [["Cr", "3c", 0.5, 0, 0], ["Si", "6i", 0.1667, 0.3334, 0]]}}, "values": {"volume_Å3_per_atom": 12.09, "density_g_per_cm3": 4.95, "formation_energy_eV_per_atom": -0.314, "band_gap_eV": 0.36, "least_direct_gap_eV": 0.53, "magnetic_order": "none"}, "measured": ["Measured at an unlisted temperature: a = 4.422 Å and c = 6.351 Å (Arkiv foer Kemi, Mineralogi och Geologi, A 11, 1, 1934; COD 1010033). Cells that old were often given in kX units, and so may be 0.2% too short. The relaxed volume is 1.1% larger. In the measured cell, the relaxed fractional coordinates put every atom within 0.01 Å of its measured place."], "notes_on_the_results": {"notes": ["Relaxed CrSi₂: space group P6_222, 9 atoms in the primitive cell, 12.09 Å³ per atom, 4.95 g/cm³", "Neighbours: Cr has 10 Si (4 at 2.49 and 6 at 2.56 Å) and 4 Cr at 3.07 Å. Si has 5 Si (2 at 2.48, 1 at 2.55 and 2 at 2.56 Å) and 5 Cr (2 at 2.49 and 3 at 2.56 Å).", "Formation energy: −0.314 eV per atom, from antiferromagnetic bcc Cr (space group Im-3m) and Si (space group Fd-3m).", "Magnetism: no moments survive from a start with parallel spins.", "Band gap (RPBE): 0.36 eV, indirect, from L to M. The least direct gap is 0.53 eV, at L."]}, "run_times": {"this_calculation": ["RPBE single point, 3 runs (9 atoms): from 5 s (108 k-points, spin-polarised) to 9 s (600 k-points) on 4 vCPUs (AMD EPYC), summing to 22 s.", "RPBE relaxation (9 atoms, 245 k-points, 6 steps): 6 s on 4 vCPUs (AMD EPYC).", "RPBE single point with band energies, 2 runs (9 atoms, 245 k-points): 6 s (bands at 20 k-points) and 10 s (bands at 111 k-points) on 4 vCPUs (AMD EPYC).", "Together these used 2.9 vCPU-minutes."]}}